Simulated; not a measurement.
{"formula": "Ni2RhPt", "space_group": "P4/mmm", "property": "magnetocrystalline anisotropy and orbital moments", "method": {"name": "r²SCAN with spin–orbit coupling, in the projected form, by second variation, summed by tetrahedra, without the spins' canting", "program": "dft", "known_error": "On 20 ferromagnetic metals in our tests, given their measured structures and orders, it had the measured easy direction for 16 and the anisotropy constant within a factor of two for 10, but another order can reverse its sign. r²SCAN has no unique form for spins that can tilt. On 60 random magnets with small cells, in the DFT code but with smearing, older PAW data and coarser k-meshes, the spin–orbit part in its multicollinear form, which we trust less, differed from the projected form's by a median of 21%, and had the other sign for 6."}, "notes": ["The anisotropy field is 2K/M, the magnetic hardness is √(K/μ₀M²), and the bound on the energy product is for a coercivity as large as that field.", "With so heavy an element, second variation can be a third off a self-consistent result.", "The anisotropy is for 0 K, and includes the dipolar energy. We haven't tested the orbital moments against measurements.", "The remaining notes are on the crystal's structure and ground state.", "The magnetic orders were compared without spin–orbit coupling, which is strong on Rh, and can change which is lowest.", "r²SCAN can give a metal moments that are too large, or that the real one lacks, and can choose the wrong order."], "values": {"anisotropy_constant_MJ_per_m3": 4.55, "anisotropy_energy_meV_per_magnetic_atom": 0.48, "easy_axis": "c", "direction_is_clear_of_the_k_point_error": true, "anisotropy_field_T": 16, "magnetic_hardness_parameter": 3.4, "bound_on_the_energy_product_kJ_per_m3": 98, "spin_magnetisation_T": 0.7, "orbital_moments_μB": {"spins along c": {"Ni": 0.066, "Rh": 0.076, "Pt": 0.08}, "spins along a": {"Ni": 0.041, "Rh": 0.081, "Pt": 0.114}}}, "structure": {"cell": {"a": 3.783, "c": 3.571}, "sites": [["Ni", "2e", 0, 0.5, 0.5], ["Rh", "1a", 0, 0, 0], ["Pt", "1c", 0.5, 0.5, 0]], "relaxed_in": "r²SCAN", "starting_structure": "a calculated one from the Alexandria database"}, "ground_state": {"method": "r²SCAN", "program": "dft", "energy_above_hull_meV_per_atom": 25, "magnetic_order": "ferromagnetic"}, "notes_on_the_results": {"notes": ["Spin–orbit coupling is added to the collinear state by second variation. In r²SCAN the spin moments within atomic spheres are Ni 0.98, Rh 0.88, Pt 0.42 μB. The magnetic atoms are taken to be those of Ni and Rh.", "The easy axis is c. Spins at right angles to it, along a, cost 0.48 meV per magnetic atom more, so K = 4.55 MJ/m³, to within about 0.22 from the k-points and how they are summed.", "In meV per magnetic atom, the energy along a less that along c is made of +0.48 from spin–orbit coupling in second variation with smearing, +0.00 from removing the smearing and +0.00 from the dipolar fields between the atoms (without a sample's shape). Half the change in each element's spin–orbit energy is Ni +0.09, Rh +0.40, Pt −0.10. That splits what two elements cause together equally between them, and would add up to the first part if second order were exact.", "Orbital moments are means over a site's atoms, projected on orthogonalised (Löwdin) atomic orbitals, in second variation, and positive where parallel to the atom's spin.", "The dipolar part is summed over the spin density of the run without spin–orbit coupling. It leaves out each atom's field on itself, taking an atom to be all the points that lie nearest to it.", "In its projected form, r²SCAN sees the spin density only along the direction that is being tested, so a tilt of the spins away from that direction has no exchange field. Symmetry lets the spins cant when they lie along some of these directions. The projected form leaves out the energy of that canting, which can exceed the whole anisotropy, and reverse its sign.", "The finest k-mesh has 18,522 points. The directions' energies are summed on it by tetrahedra, which have no smearing but converge more slowly with the k-mesh. The density, the spin and orbital moments and the elements' shares have a Gaussian smearing of 0.1 eV. The PAW data and the cutoff, of 627 eV, are the defaults of the DFT code."]}, "run_times": {"this_property": ["r²SCAN single point (4 atoms, 686 k-points, spin-polarised): 17 s on 4 vCPUs (Intel Xeon).", "NumPy and SciPy, dipolar sum over the spin density: 2 s on 4 vCPUs (Intel Xeon).", "r²SCAN single point with force-theorem magnetic anisotropy, continued from the converged state, 2 runs (4 atoms, 686 k-points, spin-polarised): 2.0 min (5,488-point k-mesh for the non-self-consistent bands) and 3.4 min (18,522-point k-mesh for the non-self-consistent bands) on 4 vCPUs (Intel Xeon).", "Together these used 23 vCPU-minutes."]}}